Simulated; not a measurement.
{"formula": "TiTa5W2", "space_group": "I4/mmm", "property": "relaxed structure and formation energy", "method": {"name": "r²SCAN", "program": "dft", "known_error": "On alloys and other crystals with few anions or none in our tests, it missed measured formation enthalpies by 0.05 eV per atom and volumes by 1.5% on average. Its competing phases and elements may have used any of our builds. Put on one zero, their energies agreed within 0.13 meV per atom in nine of ten, but about one magnetic run in fifty ended in another state."}, "notes": ["A learned potential took the relaxation's first steps, and DFT finished it. No distortion of lower symmetry was looked for, except any that an order of spins or orbitals brings, so the crystal may be unstable against one.", "The values with spin–orbit coupling rest on a further run, with no atom moved. All the others leave it out.", "The hull is built from a list of measured and predicted phases of these elements, in the same method. Most of those were relaxed by a learned potential and then loosely by DFT, which in a few left the potential's cell as it was.", "In our tests the cohesive energies of 22 transition metals missed by 0.4 eV per atom on average, and a compound carries its elements' errors in proportion.", "The states at the Fermi level are averaged over about 0.1 eV.", "A label such as Ta1 counts that element's sites, in the structure's order.", "The formation energy is relative to ω-Ti (lower in r²SCAN than its usual form), bcc Ta and bcc W.", "Our list of phases has no other structure of this formula, so none was compared."], "caution": "Some of these results are doubtful; see the notes after them.", "structure": {"cell": {"a": 4.586, "c": 13.183}, "sites": [["Ti", "2a", 0, 0, 0], ["Ta", "2b", 0, 0, 0.5], ["Ta", "8g", 0, 0.5, 0.1304], ["W", "4e", 0, 0, 0.249]], "relaxed_in": "r²SCAN", "before_relaxation": {"source": "a calculated one from the Alexandria database", "space_group": "I4/mmm", "cell": {"a": 4.594, "c": 13.28}, "sites": [["Ti", "2a", 0, 0, 0], ["Ta", "2b", 0, 0, 0.5], ["Ta", "8g", 0, 0.5, 0.1299], ["W", "4e", 0, 0, 0.2489]]}}, "values": {"formation_energy_eV_per_atom": -0.023, "energy_above_hull_meV_per_atom": 38, "cohesive_energy_eV_per_atom": 7.57, "band_gap_eV": 0.0, "states_at_fermi_level_per_eV_per_atom": 1.18, "unenhanced_sommerfeld_coefficient_mJ_per_K2_per_mol_of_atoms": 2.77, "density_g_per_cm3": 15.82, "volume_Å3_per_atom": 17.33, "magnetic_order": "none", "kind_of_order_is_decided_in_this_method": false, "list_of_orders": [{"order": "spins opposed in all of the Ti–Ti pairs at 7.34 Å (0.3 μB on Ti)", "energy_meV_per_magnetic_atom": -2.8}, {"order": "no moments", "energy_meV_per_magnetic_atom": 0}], "formation_energy_with_spin_orbit_eV_per_atom": -0.025, "band_gap_with_spin_orbit_eV": 0.0, "states_at_fermi_level_with_spin_orbit_per_eV_per_atom": 1.14, "dimensions_of_bonding": 3, "is_polar": false, "nearest_neighbours_Å": {"Ta–W": 2.78, "Ta–Ta": 2.87, "Ti–Ta": 2.87}, "neighbours": {"Ti": "12 Ta (8 at 2.87 and 4 at 3.24 Å) and 2 W at 3.28 Å", "Ta1": "8 Ta at 2.87 Å, 4 Ti at 3.24 Å and 2 W at 3.31 Å", "Ta2": "4 W (2 at 2.78 and 2 at 2.79 Å), 2 Ti at 2.87 Å and 8 Ta at 2.87 to 3.44 Å", "W": "9 Ta (4 at 2.78, 4 at 2.79 and 1 at 3.31 Å), 4 W at 3.24 Å and 1 Ti at 3.28 Å"}, "lowest_mixture_of_other_formulas": [{"formula": "Ta3W", "space_group": "Immm", "share_of_atoms": 0.5, "formation_energy_eV_per_atom": -0.064, "structure_is_from": "Alexandria"}, {"formula": "Ta2W", "space_group": "I4/mmm", "share_of_atoms": 0.375, "formation_energy_eV_per_atom": -0.079, "structure_is_from": "Alexandria"}, {"formula": "Ti", "share_of_atoms": 0.125}], "energy_above_that_mixture_meV_per_atom": 38}, "notes_on_the_results": {"notes": ["The relaxed crystal is itself among the listed phases, one from Alexandria.", "The magnetic order is undecided, since the lowest states are too close to rank with confidence. One of them has a net moment of 0.3 μB per formula unit, and the values are for another.", "No state is clearly lower than this one, of those found from 12 collinear starts. The list's distances and energies, per Ti, are from rougher runs with fewer k-points, on the structure relaxed from parallel spins. With the full k-points, and relaxed only where that promised a gain, this state lies 0.7 meV per Ti above parallel spins. That is so slight that the simpler state is shown by convention."]}, "run_times": {"relaxation_and_ground_state": ["The learned potential PET-MAD, first guess at the structure, which DFT may not use (8 atoms): 12 s on 4 vCPUs (AMD EPYC).", "r²SCAN single point, 19 runs: from 7 s (8 atoms, 243 k-points, light settings) to 51 s (8 atoms, 784 k-points, spin-polarised) on 4 vCPUs (AMD EPYC), summing to 6.0 min.", "r²SCAN single point, 2 runs (16 atoms, spin-polarised): 24 s (144 k-points, light settings) and 25 s (392 k-points) on 16 vCPUs (AMD EPYC).", "r²SCAN relaxation (8 atoms, 256 k-points, 5 steps): 14 s on 4 vCPUs (AMD EPYC).", "r²SCAN relaxation (8 atoms, 784 k-points, 4 steps): 9 s on 16 vCPUs (AMD EPYC).", "r²SCAN single point (16 atoms, 128 k-points, spin-polarised, light settings): 43 s on 16 vCPUs (AMD EPYC).", "r²SCAN single point with band energies (8 atoms, 288 k-points, bands at 153 k-points): 17 s on 4 vCPUs (AMD EPYC).", "r²SCAN single point with density of states (8 atoms, 147 k-points, 1,176-point k-mesh for the density of states): 18 s on 4 vCPUs (AMD EPYC).", "r²SCAN+SOC single point with density of states (8 atoms, 147 k-points, 1,176-point k-mesh for the density of states): 17 s on 16 vCPUs (AMD EPYC).", "Together these used 60 vCPU-minutes."]}}